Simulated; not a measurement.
{"formula": "PtSnSe", "space_group": "Pca2_1", "property": "doping limits", "method": {"name": "r²SCAN supercells of the charged native defects, at one k-point, corrected for their size, and set against HSE06's band edges", "program": "VASP 6.6.1, with our DFT code for the band edges and the permittivity, and pydefect 0.10.1 for the correction", "known_error": "Where two crystals' limits differed by 0.75 eV or more, the one with the lower value had reached the higher measured carrier density in 26 of 26 p-type pairs, mostly against three oxides, and 36 of 47 n-type ones, and in wide gaps the limits can be too hopeful by 0.7 eV or more."}, "notes": ["The limits are from vacancies of Pt, Sn and Se; interstitial Pt, Sn and Se; the antisites Pt on Sn, Pt on Se, Sn on Pt, Sn on Se, Se on Pt and Se on Sn. Net charges are in brackets, with any spin. The elements' usual charges are no guide here, so each is taken with its electrons paired at growing charges of both signs, up to one that is too great for it, and beyond 4 only as far as its ions' full charges lead. Unpaired electrons are tried where one of those states has a level for them. A listed state needn't be the defect's stable one anywhere in the gap, and at a high charge may include carriers that the host traps beside it. A defect that rebuilds its bonds in a way that wasn't calculated may cost less, which would make a limit too hopeful. The supercell has 48 atoms, and its images lie 10.9 Å apart. There, at one mean-value k-point, away from Γ, VASP relaxed 144 defect structures with PBEsol, and then, with r²SCAN, each defect's best at each charge that it held. A relaxation stops, often at its first step in the second functional, once it is predicted to gain under 4 meV more in the first or 8 meV in the second, and that gain is counted. One that runs out of steps may have up to 50 meV left. The size correction (after Kumagai and Oba) uses a static permittivity of 25 to 29 by axis.", "A limit is the Fermi level at which the first of these native defects costs nothing, and says nothing of whether a dopant dissolves or is shallow."], "caution": "The crystal's structure or ground state is in some doubt; see the notes after the results.", "structure": {"cell": {"a": 6.319, "b": 6.335, "c": 6.297}, "sites": [["Pt", "4a", 0.0009, 0.2457, 0], ["Sn", "4a", 0.1207, 0.6276, 0.1201], ["Se", "4a", 0.1223, 0.1286, 0.3783]], "relaxed_in": "r²SCAN", "starting_structure": "a calculated one from the Materials Cloud three-dimensional crystals database, as copied in the data set Massive Atomic Diversity"}, "values": {"host_band_gap_eV": 0.64, "p_type_limit_above_valence_band_eV": -0.4, "n_type_limit_below_conduction_band_eV": -0.95, "growth_for_these_limits": "the best for each doping"}, "ground_state": {"method": "r²SCAN", "program": "our DFT code", "energy_above_hull_meV_per_atom": 0, "magnetic_order": "none"}, "notes_on_the_results": {"notes": ["Aligned by the mean electrostatic potential, HSE06's valence-band top lies 0.18 eV below r²SCAN's, and its conduction-band bottom 0.03 eV above r²SCAN's, whose gap is 0.43 eV with the supercell's settings. These values leave out spin–orbit coupling, which hardly changes the ground state's gap. The chemical potentials are bounded by the crystal's competing phases, calculated in our DFT code with r²SCAN at 0 K. Any lower form of its own formula is ignored.", "p-type limit: −0.40 eV, counted from the valence-band top into the gap, and so inside the band. Only with the Fermi level there would Se on Sn (2+) and Sn on Pt (4+) cost nothing. This is in the growth that favours p-type doping most, with chemical potentials, counted from the elements at 0 K, of −0.65 eV for Pt, −0.56 eV for Sn and −0.71 eV for Se, in equilibrium with solid PtSn from the Materials Project.", "In that growth, with the Fermi level at the valence-band top, the formation energies, in the order in which the donors would pin it, are 0.80 eV for Se on Sn (2+), 1.59 eV for Sn on Pt (4+), 1.60 eV for Sn on Pt (3+, spin 1/2), 1.35 eV for the Se vacancy (2+), 2.89 eV for Se on Pt (4+), 2.35 eV for Se on Pt (3+, spin 1/2), 1.71 eV for Sn on Pt (2+, spin 1), 1.91 eV for Se on Pt (2+), 3.88 eV for interstitial Sn (4+), 4.23 eV for interstitial Se (4+), 4.45 eV for interstitial Pt (4+), 2.34 eV for the Pt vacancy (2+), 1.19 eV for Se on Sn (+, spin 1/2), 3.86 eV for interstitial Se (3+, spin 1/2), 3.86 eV for interstitial Pt (3+, spin 1/2), 2.58 eV for Pt on Sn (2+), 1.70 eV for Se on Pt (+, spin 1/2), 3.44 eV for interstitial Pt (2+), 1.75 eV for Sn on Se (+, spin 3/2), 1.91 eV for Sn on Pt (+, spin 1/2), 4.05 eV for interstitial Sn (2+), 4.13 eV for interstitial Se (2+), 4.30 eV for the Sn vacancy (2+), 2.63 eV for the Pt vacancy (+, spin 1/2), 2.70 eV for Pt on Sn (+, spin 1/2), 3.23 eV for interstitial Pt (+, spin 1/2), 4.27 eV for the Sn vacancy (+, spin 1/2) and 4.60 eV for interstitial Se (+, spin 1/2). Where a defect costs more at a greater charge, by these energies it never takes that charge with the Fermi level in the gap. Se on Sn (2+) has 3 Pt at 2.57 Å and 1 Se at 2.58 Å, where Sn had 3 Pt at 2.64 Å and 1 Se at 2.66 Å.", "n-type limit: −0.95 eV, counted from the conduction-band bottom into the gap, and so inside the band. Only with the Fermi level there would the Pt vacancy (4−) and the Sn vacancy (4−) cost nothing. This is in the growth that favours n-type doping most, with chemical potentials, counted from the elements at 0 K, of −0.30 eV for Pt, −0.91 eV for Sn and −0.71 eV for Se, in equilibrium with solid PtSn from the Materials Project.", "In that growth, with the Fermi level at the conduction-band bottom, the formation energies, in the order in which the acceptors would pin it, are 3.82 eV for the Pt vacancy (4−), 3.82 eV for the Sn vacancy (4−), 1.94 eV for Sn on Se (2−), 3.98 eV for Pt on Sn (4−), 2.05 eV for Se on Sn (2−), 3.33 eV for the Pt vacancy (3−, spin 1/2), 3.34 eV for Pt on Sn (3−, spin 1/2), 3.37 eV for the Sn vacancy (3−, spin 1/2), 2.80 eV for Pt on Sn (2−, spin 1), 2.99 eV for the Pt vacancy (2−), 3.01 eV for the Sn vacancy (2−, spin 1), 1.69 eV for Se on Sn (−, spin 1/2), 2.47 eV for Pt on Sn (−, spin 3/2), 2.81 eV for the Pt vacancy (−, spin 1/2) and 3.06 eV for the Sn vacancy (−, spin 3/2). Where a defect costs more at a greater charge, by these energies it never takes that charge with the Fermi level in the gap. Around the Pt vacancy (4−), its 3 nearest Se (at first 2.61 Å away) move by under 0.05 Å on average, and its 3 nearest Sn (at first 2.64 Å away) move about 0.2 Å inwards.", "The Pt vacancy (4+), the Pt vacancy (3+), the Sn vacancy (4+), the Sn vacancy (3+), the Se vacancy (4+), the Se vacancy (3+), interstitial Sn (3+), Pt on Sn (4+), Pt on Sn (3+), Pt on Se (2+), Pt on Se (+), Sn on Se (2+), Se on Sn (4+) and Se on Sn (3+) are left out, since each doesn't hold that charge here, and takes electrons from the valence band or from distant atoms. The Se vacancy (2−), the Se vacancy (−), interstitial Pt (2−), interstitial Pt (−), interstitial Sn (2−), interstitial Sn (−), interstitial Se (2−), interstitial Se (−), Pt on Se (2−), Pt on Se (−), Sn on Pt (2−), Sn on Pt (−), Sn on Se (4−), Sn on Se (−), Sn on Se (3−), Se on Pt (2−), Se on Pt (−), Se on Sn (4−) and Se on Sn (3−) are left out, since each doesn't hold that charge here, and gives electrons to the conduction band or to distant atoms. Whether a defect holds a charge was tested only in PBEsol or r²SCAN, so a state that is left out might be held with the Fermi level between r²SCAN's band edge and HSE06's. The p-type limit lies beyond r²SCAN's own band edge, so such a state could pin the Fermi level sooner. A hole or an electron in a wide orbital that is made of a band's own states is taken to move with that band's edge from r²SCAN to HSE06. The formation energies above include that change, which is 0.18 eV for the Pt vacancy (+, spin 1/2), 0.72 eV for the Sn vacancy (2+), 0.72 eV for the Sn vacancy (+, spin 1/2), 0.36 eV for interstitial Pt (2+), 0.72 eV for interstitial Pt (4+), 0.54 eV for interstitial Pt (3+, spin 1/2), 0.18 eV for interstitial Pt (+, spin 1/2), 0.36 eV for interstitial Se (4+), 0.03 eV for interstitial Se (+, spin 1/2), 0.18 eV for interstitial Se (3+, spin 1/2), 0.18 eV for Sn on Se (+, spin 3/2), 0.36 eV for Se on Pt (2+), 0.72 eV for Se on Pt (4+), 0.54 eV for Se on Pt (3+, spin 1/2), 0.18 eV for Se on Pt (+, spin 1/2), 0.03 eV for Se on Sn (+, spin 1/2), 0.06 eV for the Pt vacancy (2−), 0.12 eV for the Pt vacancy (4−), 0.03 eV for the Pt vacancy (−, spin 1/2), 0.09 eV for the Pt vacancy (3−, spin 1/2), 0.12 eV for the Sn vacancy (4−), 0.06 eV for the Sn vacancy (3−, spin 1/2), 0.12 eV for Pt on Sn (2−, spin 1), 0.18 eV for Pt on Sn (4−), 0.06 eV for Pt on Sn (−, spin 3/2), 0.12 eV for Pt on Sn (3−, spin 1/2), 0.06 eV for Sn on Se (2−), 0.12 eV for Se on Sn (2−) and 0.06 eV for Se on Sn (−, spin 1/2). Far inside a band, a charge state that wasn't calculated can form first. So may one that the defect doesn't hold at the band's edge. Such a limit can therefore be too hopeful, by up to about 1 eV.", "The remaining notes are on the crystal's structure and ground state.", "In r²SCAN, a gap as narrow as this crystal's is often half the real one, or less."]}, "run_times": {"this_property": ["Our DFT code, r²SCAN single point (12 atoms, 36 k-points): 12 s on 4 vCPUs (AMD EPYC).", "Our DFT code, HSE06 single point with band energies, 2 runs (12 atoms, 54 k-points): 1.8 min (bands at 1 k-point) and 2.9 min (bands at 6 k-points) on 16 vCPUs (AMD EPYC).", "Our DFT code, HSE06 single point (12 atoms, 54 k-points): 75 s on 16 vCPUs (AMD EPYC).", "Our DFT code, r²SCAN single point with band energies (12 atoms, 5×5×5 k-mesh, bands at 4 k-points): 19 s on 4 vCPUs (AMD EPYC).", "Our DFT code, r²SCAN DFPT Γ-point phonons, permittivity and Born charges with their ground state (12 atoms, 150 k-points, 576-point k-mesh for the density and further k-points of its own for the field's response): 5.6 min on 16 vCPUs (AMD EPYC).", "pydefect, finite-size charge corrections, 195 runs: 1 to 4 s each on 4 vCPUs, summing to 6.7 min.", "Its runs, timed or not, include those on the perfect crystal, and any on an element, but not those behind its hull of competing phases."]}}